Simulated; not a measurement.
{"formula": "KGaI4", "space_group": "P2_1/c", "property": "band gap", "method": {"name": "HSE06, without phonons or spin–orbit coupling, but for the values that name the coupling", "program": "dft", "known_error": "In our tests on 31 oxides and halides of Zn, Cd, Ga, In, Ge, Sn or Sb, HSE06's gap was nearly always narrower than the measured one, by 0.55 eV on average."}, "notes": ["HSE06's band edges were sought on its k-mesh, at points where the ground state's bands lie at or near their edges, and where its own levels pointed to a narrower gap. So a place that symmetry doesn't fix is usually taken from those bands, and is only rough.", "The change that spin–orbit coupling makes to the gap is from HSE06 made self-consistent with it.", "HSE06's band edges weren't searched for again with the coupling, so its gap with that may really be narrower.", "Coordinates of k are in the reciprocal axes of the conventional cell."], "caution": "The crystal's structure or ground state is in some doubt; see the notes after the results.", "structure": {"cell": {"a": 8.053, "b": 7.803, "c": 16.067, "beta": 96.56}, "sites": [["K", "4e", 0.2403, -0.0055, 0.1419], ["Ga", "4e", 0.2578, 0.6393, 0.3613], ["I", "4e", 0.0798, 0.7335, 0.9689], ["I", "4e", 0.0758, 0.6026, 0.2202], ["I", "4e", 0.3626, 0.1567, 0.912], ["I", "4e", 0.4933, 0.6484, 0.8398]], "relaxed_in": "r²SCAN+rVV10", "starting_structure": "a measured one from the Crystallography Open Database"}, "values": {"band_gap_eV": 3.54, "gap_type": "indirect", "valence_top_at": "Γ", "conduction_bottom_at": "zone-boundary point k = (0.5, 0, 0)", "least_direct_gap_eV": 3.64, "least_direct_gap_at": "near k = (0.08, 0, −0.08)", "band_gap_with_spin_orbit_eV": 3.32, "least_direct_gap_with_spin_orbit_eV": 3.42}, "ground_state": {"method": "r²SCAN+rVV10", "program": "dft", "energy_above_hull_meV_per_atom": 0, "band_gap_eV": 2.89, "band_gap_with_spin_orbit_eV": 2.72, "magnetic_order": "none"}, "notes_on_the_results": {"notes": ["The remaining notes are on the crystal's structure and ground state.", "The ground state's band edges weren't searched for again with spin–orbit coupling, so its gap with that may be too wide."]}, "run_times": {"this_property": ["HSE06 single point with band energies, 2 runs (24 atoms): 30 s (4 k-points, bands at 2 k-points) and 56 s (9 k-points, bands at 8 k-points) on 32 vCPUs (AMD EPYC).", "HSE06+SOC single point with band energies (24 atoms, 4 k-points, bands at 2 k-points): 2.2 min on 32 vCPUs (AMD EPYC).", "Together these used 1.9 vCPU-hours."]}}